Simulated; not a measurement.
{"formula": "ZrRu", "space_group": "Pm-3m", "property": "relaxed structure and ground state", "method": {"name": "PBE", "program": "dft", "in_general": "The crystal is relaxed with density functional theory in a plane-wave PAW code, using PBE, a GGA functional, with spin. DFT starts from a learned potential's guess (PET-MAD or PET-OMat) where that lies near the starting structure, and from the starting structure too where the guess goes far. A few collinear magnetic orders are tried wherever a moment survives, and the relaxation keeps the starting symmetry unless such an order lowers it. All this is at 0 K, for perfectly ordered crystals, without zero-point energy, spin–orbit coupling, a Hubbard U or long-range dispersion forces."}, "structure": {"cell": {"a": 3.269}, "sites": [["Zr", "1a", 0, 0, 0], ["Ru", "1b", 0.5, 0.5, 0.5]], "relaxed_in": "PBE", "starting_structure": "a measured one from the Crystallography Open Database", "before_relaxation": {"space_group": "Pm-3m", "cell": {"a": 3.25}, "sites": [["Zr", "1a", 0, 0, 0], ["Ru", "1b", 0.5, 0.5, 0.5]]}}, "values": {"volume_Å3_per_atom": 17.47, "density_g_per_cm3": 9.14, "formation_energy_eV_per_atom": -0.653, "band_gap_eV": 0.0, "magnetic_order": "none"}, "measured": ["Measured at an unlisted temperature: a = 3.250 Å (Zeitschrift für Metallkunde 54, 455, 1963; COD 1539013). The relaxed volume is 1.8% larger."], "notes_on_the_results": {"notes": ["Relaxed ZrRu: space group Pm-3m, 2 atoms in the primitive cell, 17.47 Å³ per atom, 9.14 g/cm³", "Neighbours: Zr has 8 Ru at 2.83 Å and 6 Zr at 3.27 Å. Ru has 8 Zr at 2.83 Å and 6 Ru at 3.27 Å.", "Formation energy: −0.653 eV per atom, from hcp Zr (space group P6_3/mmc) and hcp Ru (space group P6_3/mmc).", "Magnetism: no moments. No lower state came from starting with parallel spins.", "Band gap (PBE): none, so it is a metal. Its electrons could fill whole bands, but these overlap the next by at least 1.52 eV. The density of states at the Fermi level, averaged over about 0.1 eV, is 0.28 per eV per atom."]}, "run_times": {"this_calculation": ["PBE single point, 4 runs (2 atoms): from 1 s (256 k-points, spin-polarised) to 3 s (1,458 k-points, spin-polarised, light settings) on 4 vCPUs, summing to 6 s.", "PBE relaxation, 2 runs (2 atoms, 4 steps): 5 s (2,916 k-points) and 11 s (6,912 k-points) on 4 vCPUs (Intel Xeon).", "PBE single point with band energies (2 atoms, 1,372 k-points, bands at 204 k-points): 1 s on 4 vCPUs (AMD EPYC).", "Together these used 92 vCPU-seconds."]}}